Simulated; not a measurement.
{"material": "amorphous Ta₁O₁.₅₂N₀.₆₅ on GaN", "family": "amorphous insulators on GaN and silicon carbide", "design": {"channel": "GaN", "host": "Ta", "guest": null, "share": 0.2, "nitrogen": 0.3}, "what": "one periodic stack of amorphous Ta₁O₁.₅₂N₀.₆₅ and GaN(0001), with two interfaces", "formula": "Ga120Ta34H18N144O58", "method": "Quenched from the melt with the learned potential PET-MAD, and partly relaxed in r²SCAN with the channel's inner planes held. The barriers use this stack's line-up, HSE06 edges for the channel, and dielectric-dependent PBE0 edges for the vibrating glass. The channel is two mirrored halves, whose backs are capped with hydrogen and face each other across a gap.", "check_against_measurements": {"summary": "Barriers for holes were compared with 18 photoemission values from three groups, mostly of simple oxides on GaN. A change of insulator within one group's values was 0.63 eV off, against 1.03 eV for predicting no change, but among the metal oxides alone it was hardly better than predicting no change. Barriers for electrons failed the same check (1.6 eV off, no better than no change), and oxynitrides, the interface's own dipole and the other properties are unchecked.", "properties": {"barrier for holes": {"bar": "missed, with an error in a change of 0.63 eV, where 0.5 was allowed and predicting no change gives 1.03", "least_change_taken_as_resolved": "0.65 eV"}}, "failed": {"barrier for electrons": "an error in a change of 1.63 eV, against a bar of 0.50 and 1.60 for predicting no change"}}, "known_limit": "Against 12 measured cases on GaN and SiC, ten of this method's conduction edges were within about 0.8 eV, as often high as low. MgO's was about 3 eV too low, and that of an oxide of Al and Ti 1.5 eV too high. So a change in the barrier for electrons between insulators was no better than predicting none.", "caveats": ["By our own rule, a cell is partly crystallised if its cations' strongest Bragg peak is over half a perfect crystal's. Glassy ones have 0.15 to 0.4 of it, and some lie between.", "The hybrid's gaps of these glasses can miss those of real films by about 2 eV either way. Silica's is 9.9 eV against a measured 8.9 (Afanas'ev and Stesmans, 2000), and MgO's barriers on GaN are 2.3 eV for holes and 0.1 for electrons, against a measured 1.2 and 2.8 (Supardan and colleagues, 2019)."], "against_photoemission": "This very pair wasn't compared. In the check's Ta₂O₅ on GaN, the insulator's conduction edge over the channel's valence edge is 0.78 eV above one group's measured value, and the barrier for holes is 0.44 eV above one group's measured value. Nitrogen moves the valence edge, and this design may miss by another amount.", "quench_ps": 13.8, "partly_crystallised": false, "strongest_bragg_peak_of_the_cations": 0.232, "barriers_ev": {"electrons": 0.672, "holes": -0.009}, "r2scan_gap_at_one_k_point_ev": 1.943, "largest_force_left_ev_angstrom": 0.324, "structure_from_learned_potential": {"lattice_angstrom": [[9.567, 5.524, 0.0], [-9.567, 5.524, 0.0], [0.0, 0.0, 46.596]], "sites_fractional": [["Ga", 0.0035, 0.5005, 0.6003], ["Ga", 0.1729, 0.8337, 0.5996], ["Ga", 0.0072, 0.0048, 0.6031], ["Ga", 0.1694, 0.3342, 0.6018], ["Ga", 0.3391, 0.6638, 0.601], ["Ga", 0.3395, 0.1694, 0.6037], ["Ga", 0.5052, 0.5007, 0.6006], ["Ga", 0.6752, 0.8358, 0.6022], ["Ga", 0.5046, 0.0001, 0.6017], ["Ga", 0.6667, 0.3277, 0.6041], ["Ga", 0.8381, 0.67, 0.6018], ["Ga", 0.8381, 0.1679, 0.6025], ["N", 0.1726, 0.6661, 0.5873], ["N", 0.3389, 0.0033, 0.5885], ["N", 0.1741, 0.1688, 0.5887], ["N", 0.3364, 0.4976, 0.5876], ["N", 0.5069, 0.8348, 0.5884], ["N", 0.504, 0.3325, 0.5889], ["N", 0.6726, 0.6683, 0.5878], ["N", 0.84, 0.0023, 0.5884], ["N", 0.6705, 0.1651, 0.5886], ["N", 0.8316, 0.4979, 0.5894], ["N", 0.0058, 0.8366, 0.5883], ["N", 0.0026, 0.3347, 0.5878], ["Ga", 0.1676, 0.6664, 0.5458], ["Ga", 0.3345, 0.0013, 0.5464], ["Ga", 0.1678, 0.1667, 0.5468], ["Ga", 0.3333, 0.4994, 0.5461], ["Ga", 0.5013, 0.8339, 0.5465], ["Ga", 0.5004, 0.3326, 0.5468], ["Ga", 0.6676, 0.6672, 0.5462], ["Ga", 0.8342, 0.0004, 0.5467], ["Ga", 0.6675, 0.1667, 0.5467], ["Ga", 0.8321, 0.4992, 0.5469], ["Ga", 0.0004, 0.8342, 0.5464], ["Ga", 0.0002, 0.3331, 0.5462], ["N", 0.0, 0.5, 0.5327], ["N", 0.1667, 0.8333, 0.5327], ["N", 0.0, 0.0, 0.5327], ["N", 0.1667, 0.3333, 0.5327], ["N", 0.3333, 0.6667, 0.5327], ["N", 0.3333, 0.1667, 0.5327], ["N", 0.5, 0.5, 0.5327], ["N", 0.6667, 0.8333, 0.5327], ["N", 0.5, 0.0, 0.5327], ["N", 0.6667, 0.3333, 0.5327], ["N", 0.8333, 0.6667, 0.5327], ["N", 0.8333, 0.1667, 0.5327], ["Ga", 0.0, 0.5, 0.4907], ["Ga", 0.1667, 0.8333, 0.4907], ["Ga", 0.0, 0.0, 0.4907], ["Ga", 0.1667, 0.3333, 0.4907], ["Ga", 0.3333, 0.6667, 0.4907], ["Ga", 0.3333, 0.1667, 0.4907], ["Ga", 0.5, 0.5, 0.4907], ["Ga", 0.6667, 0.8333, 0.4907], ["Ga", 0.5, 0.0, 0.4907], ["Ga", 0.6667, 0.3333, 0.4907], ["Ga", 0.8333, 0.6667, 0.4907], ["Ga", 0.8333, 0.1667, 0.4907], ["N", 0.1667, 0.6667, 0.4769], ["N", 0.3333, 1.0, 0.4769], ["N", 0.1667, 0.1667, 0.4769], ["N", 0.3333, 0.5, 0.4769], ["N", 0.5, 0.8333, 0.4769], ["N", 0.5, 0.3333, 0.4769], ["N", 0.6667, 0.6667, 0.4769], ["N", 0.8333, 1.0, 0.4769], ["N", 0.6667, 0.1667, 0.4769], ["N", 0.8333, 0.5, 0.4769], ["N", 0.0, 0.8333, 0.4769], ["N", 1.0, 0.3333, 0.4769], ["Ga", 0.1667, 0.6667, 0.4349], ["Ga", 0.3333, 1.0, 0.4349], ["Ga", 0.1667, 0.1667, 0.4349], ["Ga", 0.3333, 0.5, 0.4349], ["Ga", 0.5, 0.8333, 0.4349], ["Ga", 0.5, 0.3333, 0.4349], ["Ga", 0.6667, 0.6667, 0.4349], ["Ga", 0.8333, 1.0, 0.4349], ["Ga", 0.6667, 0.1667, 0.4349], ["Ga", 0.8333, 0.5, 0.4349], ["Ga", 0.0, 0.8333, 0.4349], ["Ga", 1.0, 0.3333, 0.4349], ["N", 0.0, 0.5, 0.4212], ["N", 0.1667, 0.8333, 0.4212], ["N", 0.0, 0.0, 0.4212], ["N", 0.1667, 0.3333, 0.4212], ["N", 0.3333, 0.6667, 0.4212], ["N", 0.3333, 0.1667, 0.4212], ["N", 0.5, 0.5, 0.4212], ["N", 0.6667, 0.8333, 0.4212], ["N", 0.5, 0.0, 0.4212], ["N", 0.6667, 0.3333, 0.4212], ["N", 0.8333, 0.6667, 0.4212], ["N", 0.8333, 0.1667, 0.4212], ["Ga", 0.0, 0.5, 0.3792], ["Ga", 0.1667, 0.8333, 0.3792], ["Ga", 0.0, 0.0, 0.3792], ["Ga", 0.1667, 0.3333, 0.3792], ["Ga", 0.3333, 0.6667, 0.3792], ["Ga", 0.3333, 0.1667, 0.3792], ["Ga", 0.5, 0.5, 0.3792], ["Ga", 0.6667, 0.8333, 0.3792], ["Ga", 0.5, 0.0, 0.3792], ["Ga", 0.6667, 0.3333, 0.3792], ["Ga", 0.8333, 0.6667, 0.3792], ["Ga", 0.8333, 0.1667, 0.3792], ["N", 0.1667, 0.6667, 0.3655], ["N", 0.3333, 1.0, 0.3655], ["N", 0.1667, 0.1667, 0.3655], ["N", 0.3333, 0.5, 0.3655], ["N", 0.5, 0.8333, 0.3655], ["N", 0.5, 0.3333, 0.3655], ["N", 0.6667, 0.6667, 0.3655], ["N", 0.8333, 1.0, 0.3655], ["N", 0.6667, 0.1667, 0.3655], ["N", 0.8333, 0.5, 0.3655], ["N", 0.0, 0.8333, 0.3655], ["N", 1.0, 0.3333, 0.3655], ["H", 0.3333, 1.0, 0.3436], ["H", 0.1667, 0.1667, 0.3436], ["H", 0.3333, 0.5, 0.3436], ["H", 0.5, 0.8333, 0.3436], ["H", 0.6667, 0.6667, 0.3436], ["H", 0.6667, 0.1667, 0.3436], ["H", 0.8333, 0.5, 0.3436], ["H", 0.0, 0.8333, 0.3436], ["H", 1.0, 0.3333, 0.3436], ["Ga", 0.9996, 0.5082, 0.0011], ["Ga", 0.1715, 0.8456, 0.9995], ["Ga", 0.0006, 0.0061, 0.0015], ["Ga", 0.1665, 0.3414, 0.0025], ["Ga", 0.3421, 0.6777, 0.9973], ["Ga", 0.3386, 0.1745, 0.0017], ["Ga", 0.4995, 0.503, 0.9995], ["Ga", 0.6662, 0.84, 0.0021], ["Ga", 0.5032, 0.01, 0.0015], ["Ga", 0.6703, 0.3431, 0.9996], ["Ga", 0.8354, 0.672, 0.0005], ["Ga", 0.8366, 0.1755, 0.9999], ["N", 0.1728, 0.6758, 0.0114], ["N", 0.3371, 0.0073, 0.0149], ["N", 0.1684, 0.1734, 0.0133], ["N", 0.3364, 0.5095, 0.0134], ["N", 0.5007, 0.8408, 0.0141], ["N", 0.5034, 0.3414, 0.0147], ["N", 0.6657, 0.6705, 0.0134], ["N", 0.8336, 0.0077, 0.0144], ["N", 0.6701, 0.1758, 0.0134], ["N", 0.8349, 0.5077, 0.0149], ["N", 0.0027, 0.8394, 0.0141], ["N", 0.0008, 0.3416, 0.0149], ["Ga", 0.1683, 0.6682, 0.0548], ["Ga", 0.3338, 0.0006, 0.0563], ["Ga", 0.1671, 0.1673, 0.0559], ["Ga", 0.3347, 0.5022, 0.0555], ["Ga", 0.4994, 0.8337, 0.0559], ["Ga", 0.5011, 0.3348, 0.056], ["Ga", 0.6664, 0.6663, 0.0556], ["Ga", 0.8334, 0.0014, 0.0561], ["Ga", 0.6675, 0.1683, 0.0555], ["Ga", 0.8332, 0.5006, 0.0561], ["Ga", 0.0005, 0.8336, 0.0558], ["Ga", 0.9996, 0.3342, 0.0563], ["N", 0.0, 0.5, 0.0695], ["N", 0.1667, 0.8333, 0.0695], ["N", 0.0, 0.0, 0.0695], ["N", 0.1667, 0.3333, 0.0695], ["N", 0.3333, 0.6667, 0.0695], ["N", 0.3333, 0.1667, 0.0695], ["N", 0.5, 0.5, 0.0695], ["N", 0.6667, 0.8333, 0.0695], ["N", 0.5, 0.0, 0.0695], ["N", 0.6667, 0.3333, 0.0695], ["N", 0.8333, 0.6667, 0.0695], ["N", 0.8333, 0.1667, 0.0695], ["Ga", 0.0, 0.5, 0.1115], ["Ga", 0.1667, 0.8333, 0.1115], ["Ga", 0.0, 0.0, 0.1115], ["Ga", 0.1667, 0.3333, 0.1115], ["Ga", 0.3333, 0.6667, 0.1115], ["Ga", 0.3333, 0.1667, 0.1115], ["Ga", 0.5, 0.5, 0.1115], ["Ga", 0.6667, 0.8333, 0.1115], ["Ga", 0.5, 0.0, 0.1115], ["Ga", 0.6667, 0.3333, 0.1115], ["Ga", 0.8333, 0.6667, 0.1115], ["Ga", 0.8333, 0.1667, 0.1115], ["N", 0.1667, 0.6667, 0.1252], ["N", 0.3333, 1.0, 0.1252], ["N", 0.1667, 0.1667, 0.1252], ["N", 0.3333, 0.5, 0.1252], ["N", 0.5, 0.8333, 0.1252], ["N", 0.5, 0.3333, 0.1252], ["N", 0.6667, 0.6667, 0.1252], ["N", 0.8333, 1.0, 0.1252], ["N", 0.6667, 0.1667, 0.1252], ["N", 0.8333, 0.5, 0.1252], ["N", 0.0, 0.8333, 0.1252], ["N", 1.0, 0.3333, 0.1252], ["Ga", 0.1667, 0.6667, 0.1672], ["Ga", 0.3333, 1.0, 0.1672], ["Ga", 0.1667, 0.1667, 0.1672], ["Ga", 0.3333, 0.5, 0.1672], ["Ga", 0.5, 0.8333, 0.1672], ["Ga", 0.5, 0.3333, 0.1672], ["Ga", 0.6667, 0.6667, 0.1672], ["Ga", 0.8333, 1.0, 0.1672], ["Ga", 0.6667, 0.1667, 0.1672], ["Ga", 0.8333, 0.5, 0.1672], ["Ga", 0.0, 0.8333, 0.1672], ["Ga", 1.0, 0.3333, 0.1672], ["N", 0.0, 0.5, 0.181], ["N", 0.1667, 0.8333, 0.181], ["N", 0.0, 0.0, 0.181], ["N", 0.1667, 0.3333, 0.181], ["N", 0.3333, 0.6667, 0.181], ["N", 0.3333, 0.1667, 0.181], ["N", 0.5, 0.5, 0.181], ["N", 0.6667, 0.8333, 0.181], ["N", 0.5, 0.0, 0.181], ["N", 0.6667, 0.3333, 0.181], ["N", 0.8333, 0.6667, 0.181], ["N", 0.8333, 0.1667, 0.181], ["Ga", 0.0, 0.5, 0.223], ["Ga", 0.1667, 0.8333, 0.223], ["Ga", 0.0, 0.0, 0.223], ["Ga", 0.1667, 0.3333, 0.223], ["Ga", 0.3333, 0.6667, 0.223], ["Ga", 0.3333, 0.1667, 0.223], ["Ga", 0.5, 0.5, 0.223], ["Ga", 0.6667, 0.8333, 0.223], ["Ga", 0.5, 0.0, 0.223], ["Ga", 0.6667, 0.3333, 0.223], ["Ga", 0.8333, 0.6667, 0.223], ["Ga", 0.8333, 0.1667, 0.223], ["N", 0.1667, 0.6667, 0.2367], ["N", 0.3333, 1.0, 0.2367], ["N", 0.1667, 0.1667, 0.2367], ["N", 0.3333, 0.5, 0.2367], ["N", 0.5, 0.8333, 0.2367], ["N", 0.5, 0.3333, 0.2367], ["N", 0.6667, 0.6667, 0.2367], ["N", 0.8333, 1.0, 0.2367], ["N", 0.6667, 0.1667, 0.2367], ["N", 0.8333, 0.5, 0.2367], ["N", 0.0, 0.8333, 0.2367], ["N", 1.0, 0.3333, 0.2367], ["H", 0.3333, 1.0, 0.2586], ["H", 0.1667, 0.1667, 0.2586], ["H", 0.3333, 0.5, 0.2586], ["H", 0.5, 0.8333, 0.2586], ["H", 0.6667, 0.6667, 0.2586], ["H", 0.6667, 0.1667, 0.2586], ["H", 0.8333, 0.5, 0.2586], ["H", 0.0, 0.8333, 0.2586], ["H", 1.0, 0.3333, 0.2586], ["Ta", 0.1441, 0.2028, 0.8953], ["O", 0.4639, 0.5881, 0.8275], ["O", 0.6936, 0.8679, 0.7943], ["O", 0.5173, 0.5181, 0.6396], ["Ta", 0.538, 0.4864, 0.8111], ["Ta", 0.0747, 0.9041, 0.7776], ["N", 0.1746, 0.7841, 0.7915], ["O", 0.4612, 0.4719, 0.9591], ["Ta", 0.2869, 0.8317, 0.8261], ["N", 0.3326, 0.349, 0.7465], ["O", 0.9705, 0.994, 0.9622], ["N", 0.2031, 0.0031, 0.745], ["O", 0.5255, 0.7165, 0.7393], ["O", 0.5907, 0.2917, 0.7005], ["Ta", 0.7675, 0.9511, 0.8759], ["O", 0.3745, 0.188, 0.963], ["O", 0.0293, 0.3385, 0.695], ["O", 0.1468, 0.3219, 0.6406], ["O", 0.3461, 0.1611, 0.6448], ["Ta", 0.825, 0.8417, 0.9448], ["O", 0.1627, 0.5302, 0.9212], ["O", 0.4536, 0.1872, 0.9144], ["N", 0.3291, 0.8241, 0.738], ["N", 0.8151, 0.3655, 0.7457], ["O", 0.0229, 0.6931, 0.7414], ["N", 0.1956, 0.0621, 0.8002], ["N", 0.9305, 0.9332, 0.762], ["Ta", 0.1773, 0.0665, 0.6709], ["N", 0.0299, 0.8617, 0.6883], ["Ta", 0.6277, 0.1917, 0.732], ["Ta", 0.3327, 0.1911, 0.767], ["O", 0.8079, 0.8417, 0.9055], ["O", 0.4761, 0.9838, 0.6424], ["N", 0.8383, 0.6861, 0.9593], ["N", 0.9917, 0.2321, 0.752], ["N", 0.4154, 0.2952, 0.8053], ["Ta", 0.6383, 0.1367, 0.8315], ["O", 0.8374, 0.8532, 0.8488], ["O", 0.6332, 0.9308, 0.9078], ["O", 0.0081, 0.6715, 0.9119], ["O", 0.1995, 0.5165, 0.7394], ["N", 0.6736, 0.3799, 0.9599], ["O", 0.9714, 0.0729, 0.8782], ["Ta", 0.0114, 0.671, 0.6619], ["Ta", 0.1869, 0.8759, 0.7152], ["O", 0.8553, 0.1751, 0.6416], ["O", 0.2473, 0.7138, 0.8591], ["Ta", 0.8499, 0.5404, 0.729], ["N", 0.5136, 0.1835, 0.8462], ["O", 0.1998, 0.9043, 0.9618], ["O", 0.8488, 0.3829, 0.9145], ["O", 0.6924, 0.714, 0.6879], ["O", 0.179, 0.7139, 0.6873], ["O", 0.0567, 0.4944, 0.7864], ["Ta", 0.0037, 0.2062, 0.666], ["O", 0.1778, 0.1329, 0.9281], ["Ta", 0.2979, 0.5031, 0.9379], ["Ta", 0.2858, 0.0358, 0.9324], ["Ta", 0.5132, 0.6401, 0.6663], ["N", 0.1554, 0.1912, 0.6945], ["Ta", 0.5001, 0.5325, 0.7329], ["O", 0.034, 0.2763, 0.9083], ["O", 0.6711, 0.4992, 0.9129], ["O", 0.6323, 0.2721, 0.6421], ["N", 0.4186, 0.5128, 0.6964], ["O", 0.0018, 0.5315, 0.6393], ["O", 0.6834, 0.543, 0.7299], ["O", 0.361, 0.6939, 0.7928], ["N", 0.3929, 0.6967, 0.9551], ["Ta", 0.4859, 0.8735, 0.9345], ["Ta", 0.1537, 0.7865, 0.8849], ["O", 0.6039, 0.8237, 0.8545], ["Ta", 0.1455, 0.3314, 0.7263], ["Ta", 0.3464, 0.8083, 0.6617], ["Ta", 0.8513, 0.8645, 0.6697], ["O", 0.6724, 0.8454, 0.9616], ["O", 0.7424, 0.1016, 0.8601], ["Ta", 0.5175, 0.8811, 0.726], ["O", 0.5138, 0.0064, 0.9612], ["N", 0.4939, 0.9429, 0.8194], ["Ta", 0.5252, 0.3562, 0.9372], ["O", 0.6959, 0.8241, 0.6414], ["O", 0.8655, 0.2122, 0.9611], ["O", 0.8792, 0.7068, 0.6417], ["N", 0.5626, 0.0503, 0.7002], ["O", 0.1586, 0.9472, 0.9], ["N", 0.0194, 0.0221, 0.644], ["N", 0.4921, 0.1774, 0.7573], ["Ta", 0.2229, 0.67, 0.7666], ["O", 0.8724, 0.1488, 0.8001], ["O", 0.1841, 0.816, 0.6395], ["Ta", 0.5119, 0.1536, 0.6711], ["Ta", 0.3247, 0.1431, 0.8361], ["O", 0.9716, 0.5072, 0.9615], ["Ta", 0.837, 0.0314, 0.7676], ["Ta", 0.5397, 0.7874, 0.8162], ["O", 0.2574, 0.225, 0.8621], ["Ta", 0.8395, 0.5403, 0.9334], ["O", 0.8618, 0.0165, 0.6878], ["O", 0.3358, 0.8774, 0.9138], ["O", 0.996, 0.6979, 0.8584], ["O", 0.1589, 0.3767, 0.9632], ["O", 0.6968, 0.5342, 0.8355], ["O", 0.3203, 0.3973, 0.9086], ["Ta", 0.9064, 0.3235, 0.7789], ["O", 0.8878, 0.5413, 0.6907], ["O", 0.5833, 0.565, 0.7763], ["N", 0.672, 0.0337, 0.7489], ["N", 0.2402, 0.9426, 0.8488], ["Ta", 0.8615, 0.7096, 0.8372], ["N", 0.3171, 0.0099, 0.6892], ["O", 0.4799, 0.7937, 0.6874], ["Ta", 0.975, 0.3593, 0.9361], ["N", 0.3642, 0.6738, 0.6413], ["O", 0.7549, 0.2893, 0.8059], ["O", 0.9176, 0.7421, 0.8004]]}, "structure_after_r2scan": {"lattice_angstrom": [[9.567, 5.524, 0.0], [-9.567, 5.524, 0.0], [0.0, 0.0, 46.596]], "sites_fractional": [["Ga", 0.9979, 0.497, 0.6001], ["Ga", 0.1671, 0.8296, 0.6001], ["Ga", 0.0008, 0.0003, 0.6028], ["Ga", 0.164, 0.3308, 0.6019], ["Ga", 0.3334, 0.6608, 0.6011], ["Ga", 0.3336, 0.1654, 0.6038], ["Ga", 0.4999, 0.4977, 0.6005], ["Ga", 0.6691, 0.832, 0.6018], ["Ga", 0.4986, 0.9959, 0.6022], ["Ga", 0.6602, 0.3227, 0.6043], ["Ga", 0.8323, 0.6659, 0.6013], ["Ga", 0.8322, 0.1643, 0.6016], ["N", 0.1672, 0.6631, 0.5872], ["N", 0.3336, 0.9995, 0.5887], ["N", 0.169, 0.1654, 0.5888], ["N", 0.3312, 0.4947, 0.5877], ["N", 0.5014, 0.8317, 0.5884], ["N", 0.4986, 0.329, 0.5891], ["N", 0.6674, 0.665, 0.5876], ["N", 0.8347, 0.9987, 0.5881], ["N", 0.6643, 0.1611, 0.5885], ["N", 0.8257, 0.4936, 0.5893], ["N", 0.001, 0.8329, 0.5882], ["N", 0.998, 0.3316, 0.5876], ["Ga", 0.167, 0.6662, 0.5459], ["Ga", 0.3338, 0.0008, 0.5466], ["Ga", 0.1674, 0.1665, 0.5469], ["Ga", 0.3326, 0.499, 0.5462], ["Ga", 0.5007, 0.8336, 0.5466], ["Ga", 0.4998, 0.3322, 0.547], ["Ga", 0.667, 0.6668, 0.5461], ["Ga", 0.8337, 0.9999, 0.5465], ["Ga", 0.6665, 0.1661, 0.5467], ["Ga", 0.8312, 0.4986, 0.5469], ["Ga", 0.0001, 0.8339, 0.5464], ["Ga", 0.9999, 0.3329, 0.5462], ["N", 0.0, 0.5, 0.5327], ["N", 0.1667, 0.8333, 0.5327], ["N", 0.0, 0.0, 0.5327], ["N", 0.1667, 0.3333, 0.5327], ["N", 0.3333, 0.6667, 0.5327], ["N", 0.3333, 0.1667, 0.5327], ["N", 0.5, 0.5, 0.5327], ["N", 0.6667, 0.8333, 0.5327], ["N", 0.5, 0.0, 0.5327], ["N", 0.6667, 0.3333, 0.5327], ["N", 0.8333, 0.6667, 0.5327], ["N", 0.8333, 0.1667, 0.5327], ["Ga", 0.0, 0.5, 0.4907], ["Ga", 0.1667, 0.8333, 0.4907], ["Ga", 0.0, 0.0, 0.4907], ["Ga", 0.1667, 0.3333, 0.4907], ["Ga", 0.3333, 0.6667, 0.4907], ["Ga", 0.3333, 0.1667, 0.4907], ["Ga", 0.5, 0.5, 0.4907], ["Ga", 0.6667, 0.8333, 0.4907], ["Ga", 0.5, 0.0, 0.4907], ["Ga", 0.6667, 0.3333, 0.4907], ["Ga", 0.8333, 0.6667, 0.4907], ["Ga", 0.8333, 0.1667, 0.4907], ["N", 0.1667, 0.6667, 0.4769], ["N", 0.3333, 1.0, 0.4769], ["N", 0.1667, 0.1667, 0.4769], ["N", 0.3333, 0.5, 0.4769], ["N", 0.5, 0.8333, 0.4769], ["N", 0.5, 0.3333, 0.4769], ["N", 0.6667, 0.6667, 0.4769], ["N", 0.8333, 1.0, 0.4769], ["N", 0.6667, 0.1667, 0.4769], ["N", 0.8333, 0.5, 0.4769], ["N", 0.0, 0.8333, 0.4769], ["N", 1.0, 0.3333, 0.4769], ["Ga", 0.1667, 0.6667, 0.4349], ["Ga", 0.3333, 1.0, 0.4349], ["Ga", 0.1667, 0.1667, 0.4349], ["Ga", 0.3333, 0.5, 0.4349], ["Ga", 0.5, 0.8333, 0.4349], ["Ga", 0.5, 0.3333, 0.4349], ["Ga", 0.6667, 0.6667, 0.4349], ["Ga", 0.8333, 1.0, 0.4349], ["Ga", 0.6667, 0.1667, 0.4349], ["Ga", 0.8333, 0.5, 0.4349], ["Ga", 0.0, 0.8333, 0.4349], ["Ga", 1.0, 0.3333, 0.4349], ["N", 0.0, 0.5, 0.4212], ["N", 0.1667, 0.8333, 0.4212], ["N", 0.0, 0.0, 0.4212], ["N", 0.1667, 0.3333, 0.4212], ["N", 0.3333, 0.6667, 0.4212], ["N", 0.3333, 0.1667, 0.4212], ["N", 0.5, 0.5, 0.4212], ["N", 0.6667, 0.8333, 0.4212], ["N", 0.5, 0.0, 0.4212], ["N", 0.6667, 0.3333, 0.4212], ["N", 0.8333, 0.6667, 0.4212], ["N", 0.8333, 0.1667, 0.4212], ["Ga", 0.0, 0.5, 0.3792], ["Ga", 0.1667, 0.8333, 0.3792], ["Ga", 0.0, 0.0, 0.3792], ["Ga", 0.1667, 0.3333, 0.3792], ["Ga", 0.3333, 0.6667, 0.3792], ["Ga", 0.3333, 0.1667, 0.3792], ["Ga", 0.5, 0.5, 0.3792], ["Ga", 0.6667, 0.8333, 0.3792], ["Ga", 0.5, 0.0, 0.3792], ["Ga", 0.6667, 0.3333, 0.3792], ["Ga", 0.8333, 0.6667, 0.3792], ["Ga", 0.8333, 0.1667, 0.3792], ["N", 0.1667, 0.6667, 0.3655], ["N", 0.3333, 1.0, 0.3655], ["N", 0.1667, 0.1667, 0.3655], ["N", 0.3333, 0.5, 0.3655], ["N", 0.5, 0.8333, 0.3655], ["N", 0.5, 0.3333, 0.3655], ["N", 0.6667, 0.6667, 0.3655], ["N", 0.8333, 1.0, 0.3655], ["N", 0.6667, 0.1667, 0.3655], ["N", 0.8333, 0.5, 0.3655], ["N", 0.0, 0.8333, 0.3655], ["N", 1.0, 0.3333, 0.3655], ["H", 0.3333, 1.0, 0.3436], ["H", 0.1667, 0.1667, 0.3436], ["H", 0.3333, 0.5, 0.3436], ["H", 0.5, 0.8333, 0.3436], ["H", 0.6667, 0.6667, 0.3436], ["H", 0.6667, 0.1667, 0.3436], ["H", 0.8333, 0.5, 0.3436], ["H", 0.0, 0.8333, 0.3436], ["H", 1.0, 0.3333, 0.3436], ["Ga", 0.9998, 0.5025, 0.0003], ["Ga", 0.1696, 0.8437, 0.9998], ["Ga", 0.9987, 0.0012, 0.9996], ["Ga", 0.1673, 0.3375, 0.002], ["Ga", 0.3392, 0.6727, 0.9975], ["Ga", 0.3397, 0.1726, 0.0018], ["Ga", 0.5004, 0.5001, 0.0017], ["Ga", 0.6664, 0.8345, 0.0025], ["Ga", 0.5024, 0.0052, 0.0016], ["Ga", 0.6678, 0.3392, 0.9988], ["Ga", 0.8353, 0.6673, 0.9995], ["Ga", 0.8373, 0.1713, 0.9994], ["N", 0.1709, 0.6732, 0.0113], ["N", 0.3373, 0.0049, 0.015], ["N", 0.1672, 0.1683, 0.0128], ["N", 0.3347, 0.5064, 0.014], ["N", 0.5, 0.8364, 0.014], ["N", 0.5036, 0.3371, 0.0154], ["N", 0.6679, 0.667, 0.0143], ["N", 0.8342, 0.0042, 0.0141], ["N", 0.6703, 0.1723, 0.0128], ["N", 0.8353, 0.5032, 0.0143], ["N", 0.0006, 0.8363, 0.0139], ["N", 0.0015, 0.3376, 0.0147], ["Ga", 0.1676, 0.6676, 0.0546], ["Ga", 0.3337, 0.0004, 0.0562], ["Ga", 0.1664, 0.1663, 0.0555], ["Ga", 0.3339, 0.5016, 0.0557], ["Ga", 0.4992, 0.8331, 0.0559], ["Ga", 0.5012, 0.334, 0.0563], ["Ga", 0.6673, 0.6662, 0.0559], ["Ga", 0.8339, 0.0012, 0.0558], ["Ga", 0.6677, 0.1682, 0.0552], ["Ga", 0.8332, 0.5004, 0.0556], ["Ga", 0.9997, 0.8333, 0.0555], ["Ga", 0.9996, 0.3339, 0.056], ["N", 0.0, 0.5, 0.0695], ["N", 0.1667, 0.8333, 0.0695], ["N", 0.0, 0.0, 0.0695], ["N", 0.1667, 0.3333, 0.0695], ["N", 0.3333, 0.6667, 0.0695], ["N", 0.3333, 0.1667, 0.0695], ["N", 0.5, 0.5, 0.0695], ["N", 0.6667, 0.8333, 0.0695], ["N", 0.5, 0.0, 0.0695], ["N", 0.6667, 0.3333, 0.0695], ["N", 0.8333, 0.6667, 0.0695], ["N", 0.8333, 0.1667, 0.0695], ["Ga", 0.0, 0.5, 0.1115], ["Ga", 0.1667, 0.8333, 0.1115], ["Ga", 0.0, 0.0, 0.1115], ["Ga", 0.1667, 0.3333, 0.1115], ["Ga", 0.3333, 0.6667, 0.1115], ["Ga", 0.3333, 0.1667, 0.1115], ["Ga", 0.5, 0.5, 0.1115], ["Ga", 0.6667, 0.8333, 0.1115], ["Ga", 0.5, 0.0, 0.1115], ["Ga", 0.6667, 0.3333, 0.1115], ["Ga", 0.8333, 0.6667, 0.1115], ["Ga", 0.8333, 0.1667, 0.1115], ["N", 0.1667, 0.6667, 0.1252], ["N", 0.3333, 1.0, 0.1252], ["N", 0.1667, 0.1667, 0.1252], ["N", 0.3333, 0.5, 0.1252], ["N", 0.5, 0.8333, 0.1252], ["N", 0.5, 0.3333, 0.1252], ["N", 0.6667, 0.6667, 0.1252], ["N", 0.8333, 1.0, 0.1252], ["N", 0.6667, 0.1667, 0.1252], ["N", 0.8333, 0.5, 0.1252], ["N", 0.0, 0.8333, 0.1252], ["N", 1.0, 0.3333, 0.1252], ["Ga", 0.1667, 0.6667, 0.1672], ["Ga", 0.3333, 1.0, 0.1672], ["Ga", 0.1667, 0.1667, 0.1672], ["Ga", 0.3333, 0.5, 0.1672], ["Ga", 0.5, 0.8333, 0.1672], ["Ga", 0.5, 0.3333, 0.1672], ["Ga", 0.6667, 0.6667, 0.1672], ["Ga", 0.8333, 1.0, 0.1672], ["Ga", 0.6667, 0.1667, 0.1672], ["Ga", 0.8333, 0.5, 0.1672], ["Ga", 0.0, 0.8333, 0.1672], ["Ga", 1.0, 0.3333, 0.1672], ["N", 0.0, 0.5, 0.181], ["N", 0.1667, 0.8333, 0.181], ["N", 0.0, 0.0, 0.181], ["N", 0.1667, 0.3333, 0.181], ["N", 0.3333, 0.6667, 0.181], ["N", 0.3333, 0.1667, 0.181], ["N", 0.5, 0.5, 0.181], ["N", 0.6667, 0.8333, 0.181], ["N", 0.5, 0.0, 0.181], ["N", 0.6667, 0.3333, 0.181], ["N", 0.8333, 0.6667, 0.181], ["N", 0.8333, 0.1667, 0.181], ["Ga", 0.0, 0.5, 0.223], ["Ga", 0.1667, 0.8333, 0.223], ["Ga", 0.0, 0.0, 0.223], ["Ga", 0.1667, 0.3333, 0.223], ["Ga", 0.3333, 0.6667, 0.223], ["Ga", 0.3333, 0.1667, 0.223], ["Ga", 0.5, 0.5, 0.223], ["Ga", 0.6667, 0.8333, 0.223], ["Ga", 0.5, 0.0, 0.223], ["Ga", 0.6667, 0.3333, 0.223], ["Ga", 0.8333, 0.6667, 0.223], ["Ga", 0.8333, 0.1667, 0.223], ["N", 0.1667, 0.6667, 0.2367], ["N", 0.3333, 1.0, 0.2367], ["N", 0.1667, 0.1667, 0.2367], ["N", 0.3333, 0.5, 0.2367], ["N", 0.5, 0.8333, 0.2367], ["N", 0.5, 0.3333, 0.2367], ["N", 0.6667, 0.6667, 0.2367], ["N", 0.8333, 1.0, 0.2367], ["N", 0.6667, 0.1667, 0.2367], ["N", 0.8333, 0.5, 0.2367], ["N", 0.0, 0.8333, 0.2367], ["N", 1.0, 0.3333, 0.2367], ["H", 0.3333, 1.0, 0.2586], ["H", 0.1667, 0.1667, 0.2586], ["H", 0.3333, 0.5, 0.2586], ["H", 0.5, 0.8333, 0.2586], ["H", 0.6667, 0.6667, 0.2586], ["H", 0.6667, 0.1667, 0.2586], ["H", 0.8333, 0.5, 0.2586], ["H", 0.0, 0.8333, 0.2586], ["H", 1.0, 0.3333, 0.2586], ["Ta", 0.0787, 0.1108, 0.8927], ["O", 0.4349, 0.566, 0.8273], ["O", 0.6515, 0.8488, 0.7955], ["O", 0.5053, 0.5107, 0.6394], ["Ta", 0.502, 0.4587, 0.8112], ["Ta", 0.0453, 0.8741, 0.7784], ["N", 0.1373, 0.753, 0.7924], ["O", 0.462, 0.4667, 0.963], ["Ta", 0.2463, 0.8286, 0.8269], ["N", 0.3013, 0.3247, 0.7452], ["O", 0.9611, 0.9785, 0.9604], ["N", 0.1678, 0.9817, 0.7456], ["O", 0.4953, 0.6939, 0.74], ["O", 0.5749, 0.2745, 0.7005], ["Ta", 0.7054, 0.9082, 0.8757], ["O", 0.3758, 0.1886, 0.9631], ["O", 0.0084, 0.3206, 0.6948], ["O", 0.1324, 0.3129, 0.6405], ["O", 0.3303, 0.1489, 0.645], ["Ta", 0.8128, 0.821, 0.9442], ["O", 0.1694, 0.4883, 0.9168], ["O", 0.4395, 0.1806, 0.9138], ["N", 0.2982, 0.8017, 0.7385], ["N", 0.7879, 0.3432, 0.7447], ["O", 0.9902, 0.6716, 0.7421], ["N", 0.1798, 0.0247, 0.8013], ["N", 0.8983, 0.9075, 0.765], ["Ta", 0.159, 0.0533, 0.6708], ["N", 0.0092, 0.8481, 0.6878], ["Ta", 0.6004, 0.1684, 0.7326], ["Ta", 0.3003, 0.1669, 0.7662], ["O", 0.7656, 0.8173, 0.9056], ["O", 0.4606, 0.9718, 0.6427], ["N", 0.8361, 0.6718, 0.9583], ["N", 0.9588, 0.2044, 0.752], ["N", 0.3532, 0.275, 0.805], ["Ta", 0.599, 0.1119, 0.8306], ["O", 0.7494, 0.796, 0.8472], ["O", 0.5879, 0.9021, 0.9087], ["O", 0.0112, 0.6568, 0.9149], ["O", 0.1708, 0.4931, 0.7399], ["N", 0.6678, 0.3738, 0.9593], ["O", 0.9112, 0.0203, 0.8725], ["Ta", 0.993, 0.6578, 0.662], ["Ta", 0.1618, 0.8603, 0.7152], ["O", 0.8392, 0.1675, 0.6407], ["O", 0.1993, 0.7038, 0.8587], ["Ta", 0.8202, 0.5185, 0.7282], ["N", 0.4818, 0.173, 0.8445], ["O", 0.1902, 0.9089, 0.9626], ["O", 0.8588, 0.3685, 0.9139], ["O", 0.6771, 0.7031, 0.6875], ["O", 0.1579, 0.7015, 0.6876], ["O", 0.0222, 0.4677, 0.7866], ["Ta", 0.9855, 0.1933, 0.6648], ["O", 0.1871, 0.1576, 0.9283], ["Ta", 0.3126, 0.4935, 0.9383], ["Ta", 0.2687, 0.0439, 0.9336], ["Ta", 0.4993, 0.6282, 0.6668], ["N", 0.1348, 0.1743, 0.6946], ["Ta", 0.4707, 0.5089, 0.7332], ["O", 0.0132, 0.2229, 0.9081], ["O", 0.6749, 0.4794, 0.9108], ["O", 0.6136, 0.2581, 0.6418], ["N", 0.4022, 0.4952, 0.6958], ["O", 0.9895, 0.5227, 0.639], ["O", 0.6551, 0.5231, 0.7293], ["O", 0.3259, 0.6664, 0.7921], ["N", 0.3706, 0.6839, 0.9548], ["Ta", 0.4424, 0.8583, 0.9339], ["Ta", 0.1192, 0.7794, 0.8867], ["O", 0.5306, 0.7933, 0.8568], ["Ta", 0.1139, 0.3061, 0.7265], ["Ta", 0.332, 0.7983, 0.6626], ["Ta", 0.8343, 0.8548, 0.6691], ["O", 0.6648, 0.82, 0.963], ["O", 0.6934, 0.0669, 0.8594], ["Ta", 0.4879, 0.8584, 0.7272], ["O", 0.4951, 0.9916, 0.9613], ["N", 0.451, 0.9224, 0.8181], ["Ta", 0.5119, 0.3558, 0.9339], ["O", 0.6819, 0.8168, 0.6409], ["O", 0.8684, 0.1965, 0.9607], ["O", 0.8655, 0.6988, 0.6412], ["N", 0.5299, 0.0259, 0.7004], ["O", 0.101, 0.9402, 0.9036], ["N", 0.0024, 0.0147, 0.6436], ["N", 0.4641, 0.1639, 0.7573], ["Ta", 0.1872, 0.6429, 0.7665], ["O", 0.8476, 0.1268, 0.8008], ["O", 0.1704, 0.8069, 0.64], ["Ta", 0.4914, 0.1405, 0.6707], ["Ta", 0.2945, 0.1319, 0.8367], ["O", 0.9741, 0.4853, 0.9609], ["Ta", 0.8028, 0.0038, 0.7695], ["Ta", 0.4946, 0.7611, 0.8168], ["O", 0.2163, 0.2022, 0.8645], ["Ta", 0.826, 0.5065, 0.935], ["O", 0.8433, 0.0061, 0.687], ["O", 0.3015, 0.8796, 0.9129], ["O", 0.946, 0.6959, 0.8646], ["O", 0.1627, 0.3634, 0.9625], ["O", 0.6605, 0.4926, 0.8342], ["O", 0.405, 0.4355, 0.9126], ["Ta", 0.8752, 0.2969, 0.7779], ["O", 0.8648, 0.527, 0.69], ["O", 0.5537, 0.5351, 0.7764], ["N", 0.6436, 0.017, 0.7492], ["N", 0.2002, 0.9345, 0.8521], ["Ta", 0.812, 0.6758, 0.8386], ["N", 0.2932, 0.9986, 0.6903], ["O", 0.4548, 0.7701, 0.6888], ["Ta", 0.9838, 0.3379, 0.9348], ["N", 0.3514, 0.6673, 0.6414], ["O", 0.7162, 0.255, 0.8037], ["O", 0.8892, 0.7224, 0.8035]]}, "definitions": "The barrier for holes is the channel's valence edge less the insulator's, and that for electrons is the insulator's conduction edge less the channel's. By our own rule, the glass's valence edge passes over one filled level for every 20 anions, which in oxides usually puts it 0.2 to 0.7 eV under the highest, and with nitrogen can put it further. Its conduction edge passes over up to as many empty levels that are spread over fewer than ten atoms.", "run_times": ["r²SCAN and HSE06 on the channel's crystal (4 atoms): 11 s on 16 vCPUs (Intel Xeon).", "melt, quench and vibrations of the glass with PET-MAD, 6 runs (98 atoms): 1,614 to 2,679 s each on 4 vCPUs (AMD EPYC).", "r²SCAN relaxation of the glass in the DFT code, 6 runs (98 atoms): 198 to 735 s each on 16 vCPUs (AMD EPYC, Intel Xeon).", "levels of the glass in the DFT code, once with HSE06 and twice with dielectric-dependent PBE0, 6 runs (98 atoms): 195 to 745 s each on 16 vCPUs (AMD EPYC, Intel Xeon).", "melt and quench of the insulator on the channel with PET-MAD, 10 runs (284 atoms): 784 to 1,603 s each on 16 vCPUs (AMD EPYC, Intel Xeon).", "r²SCAN relaxation of the stack in the DFT code, 10 runs (374 atoms): 345 to 766 s each on 16 vCPUs (AMD EPYC)."]}